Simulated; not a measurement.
{"property": "how strain changes a hop's barrier", "host": "fluorite-type CoSi2", "formula": "CoSi2", "defect": "B on a site of Si paired with a vacancy of Si", "symbol": "B_Si–v_Si", "method": "Plane-wave PAW DFT, in a supercell of 96 sites with 5×5×5 k-points, Methfessel–Paxton smearing of 0.2 eV and the defect's own symmetry, at 0 K and without vibrations, dispersion or spin–orbit coupling. The starts are the lowest form and the highest saddle of the lowest path for long-range travel that a search with elastic bands had found in r²SCAN, without strain and with an older build. That path keeps the vacancy within 3.8 Å of the guest. PBEsol relaxed the atoms to 0.005 eV/Å without strain, and to 0.01 at each strain of the series. The saddle, to twice those forces, came from a minimum-mode search on 2×2×2 k-points that tested its curvature and order once but not its ends, and was mostly followed by relaxations across that mode and our own Newton steps along it. r²SCAN and RPBE each moved the atoms again, without strain. Each method has its own lattice and elastic constants, and its cutoff's middle is 390 eV in PBEsol, 570 eV in r²SCAN and 390 eV in RPBE. Each relaxed cell was searched for lower electronic states of that symmetry. A strained one starts from the unstrained structure and magnetic order, so another form may come lower under strain. Dipoles come from the stress less the perfect supercell's, averaged over the defect's own symmetry.", "known_error": "This kind missed its check against measurements. The main methods missed five measured migration volumes, all small and four of them in metals, by 93% of their mean size on average, and one in its sign. PBEsol came within 15% on average of ten activation volumes of diffusion in Cu, Ag, Au and Al, but those are mostly the vacancy's formation. Five interstitials' anisotropies at rest in bcc metals came within 4% on average, though four were measured only as one range. No compound or saddle's anisotropy was checked. The k-mesh suits the barrier and the migration volume, in which its error mostly cancels, but is coarse for each state's own relaxation volume and dipole. ", "definitions": "Strain and stress are positive in tension. The conventional cell's a lies along x and its b in the plane of x and y, and tensors are listed as xx, yy, zz, yz, xz and xy. The elastic dipole is minus the formation energy's slope in the strain, with the atoms' chemical potentials fixed. The relaxation volume is that energy's slope in the pressure, where 1 Å³ is 6.24 meV/GPa. It's the crystal's change of volume at a fixed number of sites. An atom's listed neighbours are only its nearest, and may leave out bonds that are over about a tenth longer. So these volumes and the series leave out the new site that a vacancy's atom may take elsewhere, which its formation volume and enthalpy would include. The barrier is the saddle's energy over the lowest form's, which needn't lie beside it, and leaves out the defect's formation. The migration dipole is the saddle's less the mean over the lowest form's orientations, and a positive migration volume means that pressure raises the barrier. Under biaxial strain the crystal is a film on the named plane with a free face, and under uniaxial stress a bar along the named direction with free sides, both by linear elasticity. Slopes are for the printed orientation under each equivalent plane or direction. The series takes at each sign the one that lowers the energy most, as if the defect could turn, and does so for the form and the saddle separately, so it gives the easiest copy of this hop, which needn't be enough for long-range travel. The barrier's slopes hold only while a strain splits the lowest form's orientations by less than kT.", "notes": ["Another saddle on the path lay within 0.15 eV of this one, and could become the highest under strain.", "Another form lay within 0.15 eV of the lowest, and could fall below it under strain."], "host_crystal": {"space_group": "Fm-3m", "a_b_c_Å": {"PBEsol": [5.312, 5.312, 5.312], "r²SCAN": [5.315, 5.315, 5.315], "RPBE": [5.391, 5.391, 5.391]}, "volume_per_atom_Å3": {"PBEsol": 12.49, "r²SCAN": 12.51, "RPBE": 13.05}, "bulk_modulus_GPa": {"PBEsol": 194, "r²SCAN": 197, "RPBE": 171}, "elastic_constants_in_PBEsol_GPa": {"C11": 263, "C12": 160, "C44": 96}}, "lowest_form": {"structure_in_PBEsol": {"point_group_within_0.04_Å": "m", "in_words": "One B has 4 Co at 2.00 to 2.12 Å and 2 Si at 2.29 Å, and lies 0.45 Å from a site of Si, which in the perfect crystal has 4 neighbours at a mean 2.30 Å. A site of Si, which in the perfect crystal has 4 neighbours at a mean 2.30 Å, is empty, with 4 Co at 2.05 to 2.17 Å from its middle. The host's other largest moves are Co by 0.51 Å, Co by 0.42 Å and Co by 0.42 Å.", "nearest_atoms_Å": ["B -0.15 -0.15 -1.41", "Co -1.26 -1.26 -2.65", "Co -0.83 1.25 -0.01", "Co 1.25 -0.83 -0.01", "Co -1.06 -1.06 2.64", "Co 1.25 1.25 -2.19", "Co 1.40 1.40 2.66", "Si 0.12 -2.42 -1.26", "Si -2.42 0.12 -1.26"]}, "Bader_charges_and_volumes_in_PBEsol": "B -0.27 e and 9.3 Å³; the perfect host's Co -1.17 e and 13.5 Å³; the perfect host's Si +0.58 e and 12.0 Å³", "elastic_dipole_eV": {"PBEsol": [-15.0, -15.0, -17.7, 6.1, 6.1, 1.2], "r²SCAN": [-14.3, -14.3, -17.6, 6.2, 6.2, 1.4], "RPBE": [-12.9, -12.9, -15.7, 5.7, 5.7, 1.2]}, "relaxation_volume_Å3": {"PBEsol": -13.1, "r²SCAN": -12.5, "RPBE": -13.0}}, "saddle": {"structure_in_PBEsol": {"point_group_within_0.04_Å": "1", "in_words": "One B has 4 Co at 1.93 to 2.04 Å and 2 Si at 2.26 to 2.33 Å, and lies 0.67 Å from a site of Si, which in the perfect crystal has 4 neighbours at a mean 2.30 Å. One Si lies between the sites, with 2 Co at 2.17 Å. One Co lies between the sites, with 1 B at 1.93 Å and 3 Si at 2.17 to 2.24 Å. A site of Si, which in the perfect crystal has 4 neighbours at a mean 2.30 Å, is empty, with 2 Co at 1.98 to 2.06 Å and 1 Co at 2.34 Å from its middle. A site of Co, which in the perfect crystal has 8 neighbours at a mean 2.30 Å, is empty, with 4 Si at 2.23 to 2.31 Å, 1 Si at 2.51 Å and 1 B at 2.97 Å from its middle. A site of Si, which in the perfect crystal has 4 neighbours at a mean 2.30 Å, is empty, with 1 Co at 1.92 Å and 2 Co at 2.20 to 2.22 Å from its middle. The host's other largest moves are Co by 0.39 Å and Co by 0.33 Å.", "nearest_atoms_Å": ["B -1.35 0.71 -1.96", "Si 0.25 -0.02 1.06", "Co -0.17 -0.50 -1.01", "Co 2.81 -0.72 2.24", "Co -1.99 -0.81 2.24", "Co -2.17 -0.91 -2.83", "Co -2.03 1.51 -0.23", "Co 0.32 1.58 -2.75", "Co 0.53 1.66 2.41", "Co 3.05 1.66 -0.16", "Si -0.89 -2.29 0.95", "Si -0.98 -2.46 -1.68", "Si 1.83 0.35 -1.54", "Si 1.64 -2.24 -1.62", "Si -3.55 0.37 -1.57", "Si 1.72 -2.29 1.07", "Si -0.93 0.38 -4.22"]}, "Bader_charges_and_volumes_in_PBEsol": "B -0.27 e and 8.6 Å³; Si +0.53 e and 14.4 Å³; Co -0.59 e and 13.7 Å³", "elastic_dipole_eV": {"PBEsol": [-16.5, -11.5, -12.1, 9.8, 2.0, 3.3], "r²SCAN": [-15.8, -10.1, -10.4, 8.8, 2.2, 2.8], "RPBE": [-14.2, -9.1, -9.7, 8.3, 1.7, 2.6]}, "relaxation_volume_Å3": {"PBEsol": -11.0, "r²SCAN": -9.8, "RPBE": -10.3}}, "hop": {"largest_moves_between_its_ends": "Si by (-2.7, 0.0, 0.1) Å", "barrier_eV": {"PBEsol": 1.27, "r²SCAN": 1.42, "RPBE": 1.21}, "migration_dipole_eV": {"PBEsol": [-0.6, 4.4, 3.8, 9.8, 2.0, 3.3], "r²SCAN": [-0.4, 5.3, 5.0, 8.8, 2.2, 2.8], "RPBE": [-0.3, 4.7, 4.1, 8.3, 1.7, 2.6]}, "migration_volume_Å3": {"PBEsol": 2.1, "r²SCAN": 2.7, "RPBE": 2.7}, "slopes_of_the_barrier": {"meV_per_%_of_biaxial_strain": {"(0 0 1)": {"PBEsol": 8, "r²SCAN": 12, "RPBE": 8}, "(0 1 0)": {"PBEsol": 22, "r²SCAN": 17, "RPBE": 21}, "(1 0 0)": {"PBEsol": -89, "r²SCAN": -109, "RPBE": -93}}, "meV_per_%_of_strain_under_uniaxial_stress": {"[1 0 0]": {"PBEsol": 37, "r²SCAN": 43, "RPBE": 37}, "[0 1 0]": {"PBEsol": -32, "r²SCAN": -36, "RPBE": -32}, "[0 0 1]": {"PBEsol": -24, "r²SCAN": -32, "RPBE": -25}}}, "classical_rates_with_an_assumed_prefactor_of_1e13_per_s": {"at_400_°C": {"log10_of_hops_per_s": {"PBEsol": 3.5, "r²SCAN": 2.4, "RPBE": 3.9}, "factor_at_1_GPa_of_pressure": {"PBEsol": 0.8, "r²SCAN": 0.75, "RPBE": 0.75}, "range_of_the_methods_in_decades": 1.6}}}, "agreement_of_the_methods": "Each of the defect's volumes and slopes has 3 methods. Of the 9 that aren't close to zero, they agree on every sign, and their range is a median 18% of the largest size.", "series_in_PBEsol": {"hydrostatic_pressure": {"volume_change_%": [-1.5, 0.0, 1.5], "pressure_GPa": [3.02, 0.0, -2.81], "lowest_form": {"mean_distance_from_B_to_its_4_nearest_Co_Å": [2.067, 2.076, 2.085], "mean_distance_from_an_empty_site_of_Si_to_its_neighbours_Å": [2.062, 2.093, 2.124]}, "saddle": {"mean_distance_from_B_to_its_4_nearest_Co_Å": [1.993, 2.003, 2.012], "mean_distance_from_an_empty_site_of_Si_to_its_neighbours_less_any_that_has_left_its_site_Å": [2.087, 2.122, 2.157]}, "barrier_eV": [1.304, 1.27, 1.228]}, "biaxial_strain_on_(0 0 1)_unless_another_is_named": {"strain_%": [-2.0, -1.0, 0.0, 1.0, 2.0], "stress_GPa": [-4.57, -2.27, 0.0, 2.28, 4.63], "volume_change_per_unit_strain": 0.78, "lowest_form": {"plane": ["(0 1 0)", "(0 1 0)", null, "(0 0 1)", "(0 0 1)"], "mean_distance_from_B_to_its_4_nearest_Co_Å": [2.071, 2.072, 2.076, 2.08, 2.085], "mean_distance_from_an_empty_site_of_Si_to_its_neighbours_Å": [2.062, 2.077, 2.093, 2.107, 2.122]}, "saddle": {"plane": ["(0 1 0)", "(0 1 0)", null, "(1 0 0)", "(1 0 0)"], "mean_distance_from_B_to_its_4_nearest_Co_Å": [1.984, 1.994, 2.003, 2.006, 2.011], "mean_distance_from_an_empty_site_of_Si_to_its_neighbours_less_any_that_has_left_its_site_Å": [2.084, 2.103, 2.122, 2.139, 2.155]}, "barrier_eV": [1.216, 1.257, 1.27, 1.22, 1.164]}, "uniaxial_stress_along_[1 0 0]_unless_another_is_named": {"strain_%": [-1.0, 0.0, 1.0], "stress_GPa": [-1.47, 0.0, 1.36], "volume_change_per_unit_strain": 0.24, "lowest_form": {"direction": ["[0 0 1]", null, "[1 0 0]"], "mean_distance_from_B_to_its_4_nearest_Co_Å": [2.074, 2.076, 2.078], "mean_distance_from_an_empty_site_of_Si_to_its_neighbours_Å": [2.087, 2.093, 2.099]}, "saddle": {"direction": ["[1 0 0]", null, "[0 1 0]"], "mean_distance_from_B_to_its_4_nearest_Co_Å": [2.0, 2.003, 2.002], "mean_distance_from_an_empty_site_of_Si_to_its_neighbours_less_any_that_has_left_its_site_Å": [2.117, 2.122, 2.127]}, "barrier_eV": [1.259, 1.27, 1.248]}}, "run_times": ["PBEsol relaxation and search for lower states of the perfect supercell, in the DFT code (96 atoms): 67 s on 16 vCPUs (AMD EPYC).", "PBEsol relaxation and search for lower states, in the DFT code (95 atoms): 311 s on 16 vCPUs (AMD EPYC).", "PBEsol relaxations and searches for lower states under strain of the perfect supercell, in the DFT code, 7 runs (96 atoms): 113 to 405 s each on 16 vCPUs (AMD EPYC).", "PBEsol relaxations and searches for lower states under strain, in the DFT code (95 atoms): 594 s on 16 vCPUs (AMD EPYC).", "PBEsol relaxations and searches for lower states under strain, in the DFT code, in which at least one calculation stopped for want of memory, 2 runs (95 atoms): 311 to 490 s each on 16 vCPUs (AMD EPYC).", "PBEsol relaxations and searches for lower states under strain, in the DFT code, 2 runs (95 atoms): 445 to 773 s each on 32 vCPUs (AMD EPYC).", "PBEsol saddle search, in the DFT code (95 atoms): 191 s on 16 vCPUs (AMD EPYC).", "PBEsol saddle search and search for lower states, in the DFT code, in which at least one calculation stopped for want of memory (95 atoms): 481 s on 16 vCPUs (AMD EPYC).", "PBEsol saddle search and search for lower states, in the DFT code (95 atoms): 431 s on 32 vCPUs (AMD EPYC).", "PBEsol saddle searches and searches for lower states under strain, in the DFT code, in which at least one calculation stopped for want of memory, 3 runs (95 atoms): 414 to 570 s each on 16 vCPUs (AMD EPYC).", "PBEsol saddle searches and searches for lower states under strain, in the DFT code, 3 runs (95 atoms): 609 to 1,120 s each on 32 vCPUs (AMD EPYC).", "r²SCAN relaxation and search for lower states of the perfect supercell, in the DFT code (96 atoms): 124 s on 16 vCPUs (AMD EPYC).", "r²SCAN relaxation and search for lower states, in the DFT code, in which at least one calculation stopped for want of memory (95 atoms): 591 s on 16 vCPUs (AMD EPYC).", "r²SCAN relaxation and search for lower states, in the DFT code (95 atoms): 511 s on 32 vCPUs (AMD EPYC).", "r²SCAN saddle search and search for lower states, in the DFT code, in which at least one calculation stopped for want of memory (95 atoms): 500 s on 16 vCPUs (AMD EPYC).", "r²SCAN saddle search and search for lower states, in the DFT code (95 atoms): 957 s on 32 vCPUs (AMD EPYC).", "RPBE relaxation and search for lower states of the perfect supercell, in the DFT code (96 atoms): 47 s on 16 vCPUs (AMD EPYC).", "RPBE relaxation and search for lower states, in the DFT code (95 atoms): 440 s on 16 vCPUs (AMD EPYC).", "RPBE saddle search and search for lower states, in the DFT code, in which at least one calculation stopped for want of memory (95 atoms): 379 s on 16 vCPUs (AMD EPYC).", "RPBE saddle search and search for lower states, in the DFT code (95 atoms): 380 s on 32 vCPUs (AMD EPYC)."]}